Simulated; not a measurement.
{"formula": "Rb2Cd2Be3F12", "space_group": "P2_13", "property": "band gap under pressure", "method": {"name": "r²SCAN, from cells of slightly less and more volume with the shape and atoms relaxed, at 0 K", "program": "dft", "known_error": "In our tests of r²SCAN on nine mostly stiff crystals without moments, the gap's dE/d ln V was on average 1.0 eV from the measured one and its dE/dP 7 meV per GPa, though a soft crystal's error per GPa can be many times that."}, "notes": ["The remaining notes are on the crystal's structure and ground state.", "The gap of a halide in r²SCAN is typically 25 to 35% too narrow, by our tests."], "caution": "Some of these results are doubtful; see the notes after them.", "structure": {"cell": {"a": 10.397}, "sites": [["Rb", "4a", 0.0563, 0.0563, 0.0563], ["Rb", "4a", 0.2945, 0.2945, 0.2945], ["Cd", "4a", 0.5773, 0.5773, 0.5773], ["Cd", "4a", 0.8352, 0.8352, 0.8352], ["Be", "12b", 0.0258, 0.7399, 0.1249], ["F", "12b", -0.0038, 0.6011, 0.167], ["F", "12b", 0.0092, 0.8303, 0.242], ["F", "12b", 0.0228, 0.9288, 0.7877], ["F", "12b", 0.0708, 0.164, 0.7507]], "relaxed_in": "r²SCAN", "starting_structure": "a measured one from the Crystallography Open Database"}, "values": {"gap_slope_with_pressure_meV_per_GPa": 24.5, "gap_slope_with_log_volume_eV": -0.78, "least_direct_gap_slope_with_log_volume_eV": -0.98, "hydrostatic_bulk_modulus_GPa": 31.8}, "ground_state": {"method": "r²SCAN", "program": "dft", "energy_above_hull_meV_per_atom": 7, "band_gap_eV": 6.13, "magnetic_order": "none"}, "notes_on_the_results": {"notes": ["With 2% less and more volume (steps of 0.02 in ln V), and the shape and atoms relaxed, the pressure changes by +0.65 and −0.62 GPa, which is a bulk modulus of 31.8 GPa.", "The r²SCAN gap changes by +13 meV when squeezed and by −18 meV when stretched, so dE/d ln V is −0.78 eV and dE/dP is 24.5 meV per GPa.", "The least direct gap changes by +17 meV when squeezed and by −22 meV when stretched, so its dE/d ln V is −0.98 eV and its dE/dP is 30.8 meV per GPa.", "A small strain leads to a lower energy, so the structure may be unstable, and these results are for it with its symmetry kept.", "A slope of under 1 eV in the volume is within the method's error, so even its sign is unsure."]}, "run_times": {"this_property": ["r²SCAN relaxation in a fixed cell, 3 runs (76 atoms, 32 k-points): from 65 s (5 steps) to 98 s (6 steps) on 16 vCPUs (Intel Xeon), summing to 3.8 min.", "r²SCAN single point with band energies, 3 runs (76 atoms, 3×3×3 k-mesh, bands at 24 k-points): 84 s to 2.0 min each on 16 vCPUs (Intel Xeon), summing to 5.2 min.", "Together these used 2.4 vCPU-hours."]}}